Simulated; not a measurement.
{"formula": "Ac2U2O7", "space_group": "Fd-3m", "property": "relaxed structure and formation energy", "method": {"name": "r²SCAN+U (U = 1 eV on uranium)", "program": "dft", "known_error": "On oxides and halides of Ce and uranium in our tests, it missed measured formation enthalpies by 0.04 eV per atom on average."}, "notes": ["A learned potential took the relaxation's first steps, and DFT finished it. No distortion of lower symmetry was looked for, except any that an order of spins or orbitals brings, so the crystal may be unstable against one.", "The values with spin–orbit coupling rest on a further run, with no atom moved and the spins started along c. All the others leave it out.", "The hull is built from a list of measured and predicted phases of these elements, in the same method. Most of those were relaxed by a learned potential and then loosely by DFT, which in a few left the potential's cell as it was.", "The energies of the metals with a U, and of O₂, F₂ and Cl₂, each have a shift that is fitted to measured formation enthalpies.", "A label such as O1 counts that element's sites, in the structure's order.", "The formation energy is relative to fcc Ac, uranium's fitted energy and O₂'s fitted energy.", "Our list of phases has no other structure of this formula, so none was compared.", "The moments on uranium are the spins alone, without the orbital moment, which opposes the spin and is usually as large or larger. The real moments on uranium, and their order, may be quite different, or they may vanish.", "Actinium and uranium have no stable isotopes, so this crystal is radioactive.", "The formation energy isn't corrected for spin–orbit coupling.", "In our tests on UO₂, CeO₂ and CeF₃, the gap in r²SCAN+U was about 1 to 3 eV too narrow (against the measured gaps in Chen and Kaltsoyannis, J. Phys. Chem. C 126, 11426, 2022; Lukens et al., Chemical Science, 2023; and Itoh et al., Journal of Luminescence, 2009).", "With spin–orbit coupling a gap in r²SCAN+U is usually too narrow, so it needn't be nearer the real one than the gap without.", "r²SCAN+U can choose the wrong magnetic order, or give one to a crystal that really has none."], "caution": "Some of these results are doubtful; see the notes after them.", "values": {"formation_energy_eV_per_atom": -3.726, "energy_above_hull_meV_per_atom": 0, "band_gap_eV": 1.0, "gap_is_direct": true, "least_direct_gap_eV": 1.0, "density_g_per_cm3": 9.28, "volume_Å3_per_atom": 16.96, "magnetic_order": "antiferromagnetic", "kind_of_order_is_decided_in_this_method": true, "net_moment_μB_per_formula_unit": 0.0, "band_gap_with_spin_orbit_eV": 0.71, "dimensions_of_bonding": 3, "is_polar": false, "nearest_neighbours_Å": {"U–O": 2.27, "Ac–O": 2.47}, "neighbours": {"Ac": "8 O (2 at 2.47 and 6 at 2.73 Å) [distorted AcO₈ cube]", "U": "6 O at 2.27 Å [UO₆ octahedron, angles 80 to 100°]", "O1": "4 Ac at 2.47 Å", "O2": "2 U at 2.27 Å (126° apart) and 2 Ac at 2.73 Å"}, "lowest_mixture_of_other_formulas": [{"formula": "Ac3UO7", "space_group": "Cmcm", "share_of_atoms": 0.667, "formation_energy_eV_per_atom": -3.789, "structure_is_from": "Alexandria"}, {"formula": "UO2", "space_group": "Cmce", "share_of_atoms": 0.318, "formation_energy_eV_per_atom": -3.696, "structure_is_from": "our own calculations"}, {"formula": "U", "share_of_atoms": 0.015}], "energy_above_that_mixture_meV_per_atom": -24}, "structure": {"origin_choice": 2, "cell": {"a": 11.428}, "sites": [["Ac", "16c", 0, 0, 0], ["U", "16d", 0.5, 0.5, 0.5], ["O", "8a", 0.125, 0.125, 0.125], ["O", "48f", 0.4102, 0.125, 0.125]], "relaxed_in": "r²SCAN+U (U = 1 eV on uranium)", "before_relaxation": {"source": "a calculated one from the Alexandria database", "space_group": "Fd-3m", "origin_choice": 2, "cell": {"a": 11.378}, "sites": [["Ac", "16c", 0, 0, 0], ["U", "16d", 0.5, 0.5, 0.5], ["O", "8a", 0.125, 0.125, 0.125], ["O", "48f", 0.4095, 0.125, 0.125]]}}, "notes_on_the_results": {"notes": ["Through its 8 O, Ac shares edges with 6 Ac and 6 U. Through its 6 O, U shares edges with 6 Ac, and corners with 6 U (U–O–U 126°).", "The relaxed crystal is itself among the listed phases, one from Alexandria.", "The lowest calculated mixture of competing phases rests on the fitted energy of U, with which that metal's compounds can be off by 1 eV for each of its atoms. Alloys and other metal-rich compounds of U are left out in r²SCAN+U, and one of them might lower the mixture.", "An order of the f orbitals strains the crystal by up to 0.2% and shifts atoms by up to 0.02 Å, which is averaged out in the structure that is given.", "Occupations of the f shells' natural orbitals, out of 1 for each spin, with U = 1 eV on uranium: U, majority 0.99, 0.98, 0.15, 0.12, 0.08, 0.06, 0.04 and minority 0.12, 0.09 × 2, 0.05, 0.03 × 2, 0.00. These 5f orbitals are found without spin–orbit coupling, which would mix them, so the real states are combinations of them.", "The electrons with a U may settle in several states, and this is the lowest that a search found in this cell. The orbitals with a U have less symmetry than the starting structure, and the atoms were free to follow.", "The band gap is direct, at Γ."]}, "run_times": {"relaxation_and_ground_state": ["The learned potential PET-OMat, first guess at the structure, which DFT may not use (22 atoms): 6 s on 4 vCPUs (AMD EPYC).", "r²SCAN+U single point, 10 runs (22 atoms): from 32 s (4×4×4 k-mesh, light settings) to 4.1 min (16 k-points, spin-polarised, light settings) on 4 vCPUs (Intel Xeon), summing to 19 min.", "r²SCAN+U single point, 5 runs (spin-polarised): from 53 s (22 atoms, 4×4×4 k-mesh, light settings) to 14 min (22 atoms, 5×5×5 k-mesh) on 16 vCPUs (Intel Xeon), summing to 22 min.", "r²SCAN+U search for the lowest filling of the orbitals, 2 runs (22 atoms, 2×2×2 k-mesh, spin-polarised, light settings): 35 s to 4.8 min each on 4 vCPUs (Intel Xeon).", "r²SCAN+U relaxation, 2 runs (22 atoms, spin-polarised, 6 steps): 49 s (4×4×4 k-mesh) and 27 min (5×5×5 k-mesh) on 16 vCPUs.", "r²SCAN+U relaxation, with its SCF unconverged (22 atoms, 5×5×5 k-mesh, spin-polarised): 7.4 min on 16 vCPUs (Intel Xeon).", "r²SCAN+U single point with band energies, 3 runs (22 atoms, spin-polarised): from 35 s (16 k-points, bands at 11 k-points) to 3.0 min (5×5×5 k-mesh, bands at 4 k-points) on 16 vCPUs (Intel Xeon), summing to 6.0 min.", "r²SCAN+U+SOC single point with band energies, 2 runs (22 atoms, 16 k-points): 5.1 min (bands at 11 k-points) and 11 min (with a search for the band edges over many further k-points) on 16 vCPUs (Intel Xeon).", "Together these used 23 vCPU-hours."]}}